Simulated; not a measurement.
{"material": "amorphous SiO₂/largely crystalline HfO₂ with an oxide layer of 50% Lu and 50% Mo", "family": "dipole layers between amorphous silica and largely crystalline hafnia", "design": {"dopant": "Lu", "codopant": "Mo", "share": 50}, "added_cations_1e14_per_cm2": {"Lu": 3.63, "Mo": 3.63}, "method": "Learned potentials made this structure. NEP89 quenched the two films, and PET-MAD relaxed them, and then, with every mass set to 25 u, melted the middle of the stack at 5000 K, held it at 3200 K for 4.5 ps, cooled it to 1400 K in 9 ps and then to 100 K, and relaxed it. r²SCAN at 500 eV (PAW, Γ point, dipole correction) then relaxed it for up to 12 steps, towards 0.12 eV/Å. Atoms tagged 0 stayed where the potentials put them, and those tagged 2 moved as one body. The undoped stacks' and crystalline oxides' values were calculated beforehand in the DFT code, with the same PAW files. A threshold shift is the vacuum step of a blank, which is the same stack with a layer of HfO₂, less this stack's.", "check_against_measurements": "This method missed its check: for six elements, differences between mean shifts were 0.32 V off, where 0.25 was allowed and predicting no change gives 0.44. That supports a large change's direction, and not its size. The other quantities are unchecked. No measured shift was compared for Lu. No measured shift was compared for Mo.", "limits": "There is no silicon channel, gate metal or fixed charge, and the layer was put at the interface by hand. The potentials have no explicit long-range electrostatics. PET-MAD's energies favour large dipoles more than r²SCAN's do, so it probably exaggerates differences between layers. The slab's free faces can set its gap. The melt's height is fixed by an assumed volume for each oxide, which the added thickness mostly repeats.", "note": "This is one small glass. Its step scatters from glass to glass by 0.6 to 1.2 V, depending on the layer, so only the mean of many is a prediction. A state's shares are as the DFT code divides it among the atoms, and another division would give other shares.", "zero_of_the_shifts": "The blank only adds HfO₂ to HfO₂, which should shift nothing, yet its vacuum step lies 0.26 ± 0.05 V from that of the stack with no layer, for an unknown cause. So the zero of these shifts is unsure by about that much, and those from the blank were mostly more negative than the measured ones. This layer's mean shift is negative from the blank and positive from the stack with no layer, so the calculation doesn't show which way it moves a threshold.", "threshold_shift_of_all_cells_V": {"mean": -0.122, "standard_error": 0.081, "cells": 127, "mean_from_the_stack_with_no_layer": 0.147}, "r2SCAN": {"vacuum_step_hafnia_less_silica_eV": -1.805, "slab_gap_eV": 2.306, "highest_filled_state_shares": {"O": 0.95, "Si": 0.0, "Hf": 0.04, "Mo": 0.0, "Lu": 0.0}, "lowest_empty_state_shares": {"O": 0.37, "Si": 0.0, "Hf": 0.05, "Mo": 0.57, "Lu": 0.01}, "threshold_shift_V": 0.187, "largest_force_left_eV_per_angstrom": 0.105, "dopants": {"Lu": {"effective_coordination_number": 5.42, "oxygen_bond_angstrom": 2.22, "share_of_its_oxygens_on_Si": 0.58, "share_of_its_oxygens_on_Hf": 0.47}, "Mo": {"effective_coordination_number": 4.04, "oxygen_bond_angstrom": 1.795, "share_of_its_oxygens_on_Si": 0.11, "share_of_its_oxygens_on_Hf": 0.63}}, "Si_O_Si_bridges": 42, "oxygens_on_one_Si": 12, "O_O_bonds": 0}, "structure_from_the_learned_potentials": {"cell_angstrom": [10.5, 10.5, 30.0], "elements": "O O O O Si O Si O O O O O Si O O Si Si Si O Si Si O O O Si O Si O O Si O O O Si O O O O O Si Si O O Si O O O O O Si Si O O O O O O Si Si O Si O O O Si Si O O Si O O Si O O Hf Hf O O O O O O O O O Hf Hf O Hf O Hf Hf Hf Hf O O Hf O Hf O O O O O O O O Hf Hf O Hf Hf Hf O O O Hf O O O O O O Hf O Hf O O O O O O Hf Hf O O O Hf O O O O Hf Hf Mo Mo O O O Lu O Lu Mo O O O O O O O O O Mo Lu O O Lu O O O", "tags": "10110000110111101011100100001110110111110001000101110100000011100101001011211212112221121211122221221211121222221122222121121111121221211112221211111111111111111111111111", "positions_angstrom": [[3.302, 7.843, 10.552], [8.443, 6.073, 7.831], [5.338, 3.361, 11.468], [4.91, 9.677, 11.641], [9.724, 2.888, 8.313], [2.887, 0.908, 8.017], [4.263, 3.494, 6.985], [10.034, 6.24, 5.821], [0.754, 9.113, 10.137], [0.211, 1.105, 11.938], [4.219, 4.968, 6.318], [9.8, 6.6, 10.236], [3.331, 1.838, 9.267], [4.497, 5.639, 10.686], [1.149, 6.085, 12.105], [7.697, 0.242, 5.842], [0.436, 2.115, 10.749], [8.454, 5.959, 6.198], [6.634, 1.119, 11.656], [1.564, 4.754, 11.228], [4.313, 4.524, 11.843], [3.634, 6.554, 8.18], [2.22, 6.694, 6.016], [3.938, 7.425, 15.683], [1.938, 1.7, 6.931], [7.77, 4.581, 5.608], [6.352, 8.117, 6.102], [4.83, 7.526, 5.958], [7.799, 5.106, 10.414], [5.679, 0.218, 10.718], [5.566, 2.25, 13.848], [3.028, 2.708, 6.229], [8.89, 8.814, 8.988], [8.963, 5.551, 9.304], [8.655, 2.882, 7.125], [9.686, 1.954, 9.658], [6.952, 5.926, 13.059], [2.796, 3.955, 11.883], [1.992, 1.987, 10.172], [6.298, 2.476, 12.454], [7.491, 9.409, 8.485], [9.236, 10.458, 5.399], [0.541, 7.594, 7.916], [10.115, 9.769, 15.544], [6.641, 9.567, 5.37], [3.904, 3.24, 8.577], [10.012, 4.357, 8.947], [6.615, 9.901, 9.722], [6.643, 8.289, 7.685], [3.376, 6.415, 9.766], [7.795, 4.923, 12.065], [4.573, 7.554, 12.963], [7.672, 0.173, 7.476], [9.723, 7.892, 12.665], [0.144, 10.117, 7.684], [0.609, 8.67, 5.515], [5.844, 3.1, 6.814], [0.024, 8.908, 8.764], [0.727, 7.261, 6.316], [7.322, 1.73, 5.29], [10.138, 6.592, 11.817], [0.373, 3.689, 11.232], [2.06, 5.452, 9.849], [1.306, 0.767, 5.759], [0.179, 10.134, 6.053], [3.831, 8.539, 11.936], [0.671, 2.4, 7.732], [9.274, 5.425, 12.599], [3.73, 6.478, 6.582], [7.495, 7.1, 5.556], [4.564, 1.119, 9.987], [7.357, 3.101, 6.197], [7.532, 9.35, 20.425], [7.523, 5.768, 20.388], [7.45, 7.157, 24.282], [0.495, 3.553, 20.49], [0.58, 9.547, 14.283], [8.598, 1.908, 24.71], [2.457, 1.132, 18.945], [8.924, 3.659, 22.897], [4.826, 1.84, 21.091], [7.53, 1.515, 20.618], [3.347, 5.404, 24.707], [0.95, 3.655, 22.704], [0.911, 8.907, 24.662], [9.15, 0.091, 20.493], [5.298, 6.462, 14.37], [8.599, 8.906, 24.71], [7.124, 3.495, 20.73], [6.198, 3.66, 22.697], [1.616, 9.989, 18.46], [3.847, 2.434, 19.426], [0.846, 7.385, 20.518], [7.45, 3.658, 24.283], [3.353, 8.911, 24.706], [6.157, 8.909, 24.651], [4.789, 8.91, 23.176], [7.458, 4.604, 17.622], [10.041, 8.908, 23.188], [3.352, 1.908, 24.706], [0.005, 5.48, 20.979], [3.669, 3.658, 22.889], [2.377, 3.638, 19.965], [5.91, 9.52, 16.163], [4.946, 8.872, 21.059], [3.674, 7.158, 22.897], [10.304, 10.422, 18.983], [4.789, 1.91, 23.176], [7.453, 0.156, 24.283], [0.908, 1.909, 24.664], [10.041, 1.909, 23.189], [2.203, 3.656, 24.286], [5.953, 0.075, 20.552], [0.214, 4.435, 18.222], [8.922, 7.161, 22.891], [6.153, 5.408, 24.654], [2.203, 7.158, 24.287], [6.2, 7.156, 22.695], [0.952, 7.16, 22.703], [4.903, 5.694, 21.036], [3.673, 0.16, 22.89], [2.323, 8.231, 19.333], [3.393, 9.538, 17.22], [2.207, 0.157, 24.288], [6.903, 7.179, 15.42], [6.023, 7.153, 20.567], [5.782, 3.459, 19.267], [10.231, 1.817, 21.105], [4.837, 5.67, 18.073], [0.905, 5.412, 24.655], [10.294, 7.051, 18.952], [8.595, 5.41, 24.706], [4.786, 5.407, 23.178], [3.845, 7.632, 17.669], [6.157, 1.91, 24.65], [9.264, 0.652, 15.352], [8.915, 3.736, 19.906], [8.945, 5.603, 18.981], [4.409, 4.861, 13.44], [8.926, 0.158, 22.897], [0.951, 0.157, 22.707], [6.2, 0.157, 22.697], [4.969, 0.632, 16.822], [10.037, 5.411, 23.182], [1.056, 5.133, 16.764], [8.434, 2.089, 16.2], [3.584, 0.939, 15.364], [5.114, 0.643, 18.806], [5.41, 4.628, 15.702], [4.009, 3.11, 14.906], [5.698, 8.039, 18.43], [8.739, 6.785, 14.419], [5.726, 4.295, 17.474], [8.729, 3.523, 15.316], [2.632, 9.228, 12.797], [7.653, 3.381, 12.5], [8.986, 8.594, 15.703], [2.209, 6.292, 17.414], [10.221, 8.881, 21.11], [1.984, 3.995, 15.806], [10.362, 5.951, 15.748], [9.265, 2.221, 17.661], [7.252, 8.474, 17.033], [2.654, 9.516, 15.032], [4.326, 2.851, 17.294], [7.994, 7.088, 17.878], [0.612, 9.625, 12.126], [0.874, 9.802, 16.599], [6.614, 1.934, 16.551], [7.943, 9.85, 17.746]]}, "structure_after_r2SCAN": {"cell_angstrom": [10.5, 10.5, 30.0], "elements": "O O O O Si O Si O O O O O Si O O Si Si Si O Si Si O O O Si O Si O O Si O O O Si O O O O O Si Si O O Si O O O O O Si Si O O O O O O Si Si O Si O O O Si Si O O Si O O Si O O Hf Hf O O O O O O O O O Hf Hf O Hf O Hf Hf Hf Hf O O Hf O Hf O O O O O O O O Hf Hf O Hf Hf Hf O O O Hf O O O O O O Hf O Hf O O O O O O Hf Hf O O O Hf O O O O Hf Hf Mo Mo O O O Lu O Lu Mo O O O O O O O O O Mo Lu O O Lu O O O", "tags": "10110000110111101011100100001110110111110001000101110100000011100101001011211212112221121211122221221211121222221122222121121111121221211112221211111111111111111111111111", "positions_angstrom": [[3.356, 7.884, 10.522], [8.443, 6.073, 7.831], [5.483, 3.471, 11.465], [4.959, 9.743, 11.643], [9.724, 2.888, 8.313], [2.887, 0.908, 8.017], [4.263, 3.494, 6.985], [10.034, 6.24, 5.821], [0.779, 9.114, 10.123], [0.231, 1.132, 11.953], [4.219, 4.968, 6.318], [9.869, 6.598, 10.219], [3.334, 1.842, 9.262], [4.541, 5.678, 10.658], [1.235, 6.069, 12.115], [7.697, 0.242, 5.842], [0.45, 2.125, 10.744], [8.454, 5.959, 6.198], [6.693, 1.172, 11.629], [1.638, 4.74, 11.223], [4.386, 4.571, 11.82], [3.634, 6.554, 8.18], [2.22, 6.694, 6.016], [4.091, 7.557, 15.623], [1.938, 1.7, 6.931], [7.77, 4.581, 5.608], [6.352, 8.117, 6.102], [4.83, 7.526, 5.958], [7.841, 5.134, 10.419], [5.718, 0.278, 10.707], [5.649, 2.322, 13.825], [3.028, 2.708, 6.229], [8.89, 8.812, 8.997], [8.992, 5.568, 9.295], [8.655, 2.882, 7.125], [9.692, 1.965, 9.668], [7.034, 5.932, 13.05], [2.894, 3.936, 11.832], [2.001, 1.97, 10.173], [6.398, 2.53, 12.439], [7.491, 9.409, 8.485], [9.236, 10.458, 5.399], [0.541, 7.594, 7.916], [10.294, 9.821, 15.55], [6.641, 9.567, 5.37], [3.904, 3.24, 8.577], [10.012, 4.357, 8.947], [6.621, 9.925, 9.715], [6.643, 8.289, 7.685], [3.401, 6.441, 9.758], [7.881, 4.935, 12.057], [4.699, 7.58, 12.883], [7.672, 0.173, 7.476], [9.844, 7.908, 12.635], [0.144, 10.117, 7.684], [0.609, 8.67, 5.515], [5.844, 3.1, 6.814], [0.024, 8.908, 8.764], [0.727, 7.261, 6.316], [7.322, 1.73, 5.29], [10.237, 6.597, 11.788], [0.431, 3.695, 11.236], [2.096, 5.466, 9.85], [1.306, 0.767, 5.759], [0.179, 10.134, 6.053], [3.914, 8.568, 11.896], [0.671, 2.4, 7.732], [9.355, 5.455, 12.585], [3.73, 6.478, 6.582], [7.495, 7.1, 5.556], [4.582, 1.172, 10.005], [7.357, 3.101, 6.197], [7.785, 9.586, 20.329], [7.737, 5.968, 20.323], [7.707, 7.388, 24.214], [0.71, 3.772, 20.415], [0.724, 9.627, 14.264], [8.855, 2.138, 24.642], [2.723, 1.269, 18.813], [9.181, 3.889, 22.829], [5.055, 2.064, 21.015], [7.773, 1.75, 20.567], [3.604, 5.634, 24.639], [1.207, 3.885, 22.636], [1.168, 9.137, 24.594], [9.406, 0.32, 20.405], [5.416, 6.533, 14.321], [8.856, 9.136, 24.642], [7.333, 3.708, 20.653], [6.455, 3.89, 22.629], [1.845, 10.121, 18.404], [4.063, 2.598, 19.335], [1.044, 7.573, 20.453], [7.707, 3.888, 24.215], [3.61, 9.141, 24.638], [6.414, 9.139, 24.583], [5.046, 9.14, 23.108], [7.669, 4.769, 17.517], [10.298, 9.138, 23.12], [3.609, 2.138, 24.638], [0.249, 5.69, 20.936], [3.926, 3.888, 22.821], [2.579, 3.797, 19.842], [6.07, 9.646, 16.084], [5.204, 9.106, 21.002], [3.931, 7.388, 22.829], [10.545, 10.64, 18.891], [5.046, 2.14, 23.108], [7.71, 0.387, 24.215], [1.165, 2.139, 24.596], [10.298, 2.139, 23.121], [2.46, 3.886, 24.219], [6.206, 0.303, 20.483], [0.39, 4.607, 18.15], [9.179, 7.391, 22.824], [6.41, 5.639, 24.586], [2.46, 7.388, 24.219], [6.457, 7.386, 22.627], [1.209, 7.391, 22.635], [5.134, 5.936, 20.954], [3.93, 0.391, 22.822], [2.543, 8.361, 19.274], [3.597, 9.67, 17.17], [2.464, 0.388, 24.22], [7.024, 7.282, 15.362], [6.261, 7.386, 20.477], [6.0, 3.63, 19.162], [10.481, 2.035, 21.032], [5.047, 5.821, 17.956], [1.162, 5.642, 24.587], [10.479, 7.244, 18.892], [8.852, 5.641, 24.638], [5.043, 5.638, 23.11], [4.024, 7.762, 17.619], [6.414, 2.141, 24.582], [9.532, 0.753, 15.455], [9.126, 3.958, 19.856], [9.124, 5.801, 18.889], [4.441, 4.946, 13.412], [9.182, 0.388, 22.829], [1.208, 0.387, 22.639], [6.457, 0.387, 22.629], [5.13, 0.762, 16.764], [10.294, 5.641, 23.114], [1.211, 5.277, 16.678], [8.65, 2.184, 16.258], [3.695, 1.044, 15.335], [5.358, 0.818, 18.736], [5.576, 4.714, 15.611], [4.083, 3.201, 14.882], [5.853, 8.202, 18.384], [8.855, 6.838, 14.375], [5.94, 4.442, 17.378], [9.032, 3.602, 15.374], [2.718, 9.23, 12.775], [7.779, 3.395, 12.513], [9.118, 8.682, 15.637], [2.376, 6.423, 17.317], [10.468, 9.109, 21.037], [2.11, 4.102, 15.738], [10.518, 6.112, 15.677], [9.37, 2.333, 17.779], [7.417, 8.628, 16.931], [2.814, 9.586, 14.989], [4.523, 2.983, 17.214], [8.117, 7.257, 17.849], [0.687, 9.654, 12.107], [1.063, 9.74, 16.589], [6.82, 2.019, 16.478], [8.125, 10.0, 17.638]]}, "run_times": ["melt and quench of 2 cells with the learned potential PET-MAD, 64 runs (170 atoms): 2,502 to 6,261 s each on 4 vCPUs (AMD EPYC, Intel Xeon).", "r²SCAN relaxation, 128 runs (170 atoms): 121 to 1,230 s each on 16 vCPUs (AMD EPYC, Intel Xeon).", "HSE06 single point, 4 runs (170 atoms): 420 to 879 s each on 16 vCPUs (AMD EPYC)."]}